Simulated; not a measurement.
{"formula": "La2PdAu3Ge4", "space_group": "P4mm", "property": "Bader charges", "method": {"name": "r²SCAN, with Bader's analysis of the density", "program": "our DFT code", "known_error": "In our tests on over 100 crystals, our DFT code's and VASP's mean charges of an element differed by 0.01 e in the median, and by about 0.3 e at most, in perchlorates, where our DFT code's match a calculation with all the electrons."}, "notes": ["Sites are numbered by element in the order of the structure's list, and are given only where an element's atoms differ by 0.05 e or more.", "A Bader charge is not an oxidation state: in a salt it's usually smaller, and in an alloy it also counts how the atoms share the space.", "Our own script averages the atoms' charges, and gives any maximum of the density on a bond between two like atoms of a non-metal or metalloid to those atoms.", "Electrons between the atoms, as in an electride, count as an atom's unless the density has a maximum there.", "The values leave out spin–orbit coupling."], "structure": {"cell": {"a": 4.459, "c": 10.365}, "sites": [["La", "1a", 0, 0, 0], ["La", "1b", 0.5, 0.5, 0.4947], ["Pd", "1a", 0, 0, 0.3634], ["Au", "1b", 0.5, 0.5, 0.1179], ["Au", "2c", 0.5, 0, 0.743], ["Ge", "1a", 0, 0, 0.6016], ["Ge", "1b", 0.5, 0.5, 0.8771], ["Ge", "2c", 0.5, 0, 0.2515]], "relaxed_in": "r²SCAN", "starting_structure": "a calculated one, made by putting other elements into a structure from the Materials Project or the Crystallography Open Database and relaxing it with the learned potential PET-OMat"}, "values": {"mean_charges_e": {"La": 1.64, "Pd": -0.83, "Au": -0.84, "Ge": 0.02}, "charges_of_unlike_sites_e": {"Au1": -1.06, "Au2": -0.73, "Ge1": -0.04, "Ge2": 0.06, "Ge3": 0.03}, "mean_basin_volumes_Å3": {"La": 22.2, "Pd": 20.6, "Au": 23.3, "Ge": 17.9}}, "ground_state": {"method": "r²SCAN", "program": "our DFT code", "energy_above_hull_meV_per_atom": 0, "magnetic_order": "none"}, "run_times": {"this_property": ["Our DFT code, r²SCAN single point with Bader charges (10 atoms, 432 k-points): 49 s on 4 vCPUs (AMD EPYC)."]}}